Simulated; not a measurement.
{"formula": "Ho5Tl3", "space_group": "P6_3/mcm", "property": "orbital make-up of the electronic states", "method": {"name": "r²SCAN, with Löwdin's projections of the states", "program": "our DFT code", "known_error": "In our tests on 61 crystals, our DFT code and VASP agreed within 0.05 eV on a centre and 1 point on a share nine times in ten, but another choice of orbitals often changes a share by 10 to 60% of itself, and typically moves a centre by 0.1 eV, or by 0.3 for an early metal's d and 0.7 for a metal's p."}, "notes": ["Our DFT code projects the states on free atoms' orbitals, made orthogonal by Löwdin's method, and our own script averages over energy, so counts and shares are approximate.", "A shell's centre is the mean energy of the middle 80% of its filled states, over all its element's atoms, and its marks are the means around their 10% and 90% points. Its count includes its share of the bonds, so a formally empty shell has one too.", "Energies are from the Fermi level, and states are counted down to −17 eV. A shell may have gaps between its marks, so its centre is a mean and needn't be a level. Weight in a distant band can pull a mark far out, and the centre too.", "Densities of states are of both spins, and are converged to about 5%, except beside narrow peaks and in dips. Those at the Fermi level are averaged over about 0.1 eV, so beside a steep edge they take in its tail.", "The rest of the states lies in shells that aren't named, such as most elements' outer s, or in no orbital, as between the atoms. Most metals' empty p shells aren't projected on, so their neighbours' counts and shares take in part of that weight.", "The d shell of Ho is wide enough to take in part of the neighbours' states, so its weight in the filled states and at the Fermi level can be too high.", "These states are calculated without spin–orbit coupling, which would split Tl 6p.", "The remaining notes are on the crystal's structure and ground state.", "Ho is calculated as trivalent, with its 4f electrons held in the core, so their moment and levels are left out. Its PAW file is pslibrary's, regenerated with an added f projector that was set by agreement with VASP.", "The ground state's values with spin–orbit coupling are our DFT code's without it, plus the changes that VASP finds in r²SCAN, since our DFT code can't add it with our PAW files that hold 4f electrons in the core."], "caution": "The crystal's structure or ground state is in some doubt; see the notes after the results.", "structure": {"cell": {"a": 8.916, "c": 6.593}, "sites": [["Ho", "4d", "1/3", "2/3", 0], ["Ho", "6g", 0.2365, 0, 0.25], ["Tl", "6g", 0.5979, 0, 0.25]], "relaxed_in": "r²SCAN", "starting_structure": "a calculated one from the Materials Project"}, "values": {"filled_shells": {"Ho 5d": {"electrons_per_atom": 1.9, "centre_eV": -1.36, "lower_mark_eV": -5.9, "upper_mark_eV": -0.1}, "Tl 6s": {"electrons_per_atom": 1.3, "centre_eV": -6.75, "lower_mark_eV": -7.7, "upper_mark_eV": -4.5}, "Tl 6p": {"electrons_per_atom": 2.5, "centre_eV": -1.4, "lower_mark_eV": -3.6, "upper_mark_eV": -0.2}}, "states_at_the_fermi_level_per_eV_per_atom": 1.03, "mean_states_per_eV_per_atom_in_ranges_from_the_fermi_level": {"−1.5 to 0 eV": 0.96, "−0.3 to 0 eV": 1.4, "0 to 0.3 eV": 0.66, "0 to 1.5 eV": 0.68}, "shares_at_the_fermi_level_percent": {"Ho 5d": 64, "Tl 6p": 31, "Tl 6s": 1, "the rest": 4}, "states_at_the_fermi_level_per_eV_per_atom_of_its_element": {"Ho 5d": 1.06, "Tl 6s": 0.018, "Tl 6p": 0.84}}, "ground_state": {"method": "r²SCAN", "program": "our DFT code", "energy_above_hull_meV_per_atom": 12, "magnetic_order_without_4f_moments": "none"}, "notes_on_the_results": {"notes": ["Within 1.5 eV of the Fermi level the density of states, per eV and atom and averaged over about 0.1 eV, is highest (1.57) at −0.15 eV. It stays above half of that from −0.88 to +0.08 eV. Within 1.5 eV of the Fermi level it is lowest (0.36) at +0.45 eV.", "The remaining notes are on the crystal's structure and ground state.", "Only estimates put some other structures of this formula higher, so one may still be lower. They rest on stored DFT results in VASP's r²SCAN, shifted by a fit to the scale of our DFT code's r²SCAN. Only the shift depends on structures that a learned potential relaxed.", "Its lanthanide's own metal may have a lower magnetic order or stacking than we have counted, which could raise the energy above the hull slightly.", "In r²SCAN the crystal came out without moments, but a metal with much Ho can have a lower state with weak 5d moments, as the element has. Its formation energy, and any height above the hull, would then be slightly too high."]}, "run_times": {"this_property": ["Our DFT code, r²SCAN single point with density of states (16 atoms, 150 k-points, 810-point k-mesh for the density of states): 34 s on 16 vCPUs (AMD EPYC)."]}}